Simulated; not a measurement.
{"formula": "VPd8In2", "space_group": "C2/m", "property": "relaxed structure and formation energy", "method": {"name": "r²SCAN", "program": "dft", "known_error": "On magnetic metals in our tests, it missed measured formation enthalpies by 0.08 eV per atom and volumes by 2% on average. Its competing phases and elements may have used any of our builds. Put on one zero, their energies agreed within 0.13 meV per atom in nine of ten, but about one magnetic run in fifty ended in another state."}, "notes": ["A learned potential took the relaxation's first steps, and DFT finished it. No distortion of lower symmetry was looked for, except any that an order of spins or orbitals brings, so the crystal may be unstable against one.", "The hull is built from a list of measured and predicted phases of these elements, in the same method. Most of those were relaxed by a learned potential and then loosely by DFT, which in a few left the potential's cell as it was.", "In our tests the cohesive energies of 22 transition metals missed by 0.4 eV per atom on average, and a compound carries its elements' errors in proportion.", "The states at the Fermi level are averaged over about 0.1 eV.", "A label such as Pd1 counts that element's sites, in the structure's order.", "The formation energy is relative to bcc V, fcc Pd (ferromagnetic in r²SCAN, unlike the real metal; the moments lower that metal by about 10 meV per Pd atom) and tetragonal In.", "Our list of phases has no other structure of this formula, so none was compared.", "r²SCAN can give a metal moments that are too large, or that the real one lacks, and can choose the wrong order."], "values": {"formation_energy_eV_per_atom": -0.384, "energy_above_hull_meV_per_atom": 67, "cohesive_energy_eV_per_atom": 4.23, "band_gap_eV": 0.0, "states_at_fermi_level_per_eV_per_atom": 0.48, "unenhanced_sommerfeld_coefficient_mJ_per_K2_per_mol_of_atoms": 1.14, "density_g_per_cm3": 10.89, "volume_Å3_per_atom": 15.7, "magnetic_order": "antiferromagnetic", "kind_of_order_is_decided_in_this_method": true, "net_moment_μB_per_formula_unit": 0.0, "dimensions_of_bonding": 3, "is_polar": false, "nearest_neighbours_Å": {"V–Pd": 2.68, "Pd–In": 2.69, "Pd–Pd": 2.71}, "neighbours": {"V": "12 Pd at 2.68 to 2.81 Å [cuboctahedron]", "Pd1": "1 V at 2.73 Å, 8 Pd at 2.75 to 2.96 Å and 3 In (2 at 2.76 and 1 at 2.90 Å) [cuboctahedron]", "Pd2": "1 V at 2.68 Å, 3 In (1 at 2.69 and 2 at 2.79 Å) and 8 Pd at 2.79 to 2.91 Å [cuboctahedron]", "Pd3": "7 Pd at 2.71 to 2.88 Å, 2 V at 2.80 Å and 3 In (2 at 2.84 and 1 at 2.88 Å) [cuboctahedron]", "Pd4": "9 Pd at 2.71 to 2.96 Å, 1 In at 2.72 Å and 2 V at 2.81 Å [cuboctahedron]", "In": "10 Pd at 2.69 to 2.90 Å and 2 In at 3.12 Å [cuboctahedron]"}, "shortest_distances_of_other_pairs_Å": {"V–In": 3.91}, "lowest_mixture_of_other_formulas": [{"formula": "Pd3In", "space_group": "I4/mmm", "share_of_atoms": 0.727, "formation_energy_eV_per_atom": -0.503, "structure_is_from": "the Materials Project"}, {"formula": "VPd2", "space_group": "Immm", "share_of_atoms": 0.273, "formation_energy_eV_per_atom": -0.314, "structure_is_from": "the Materials Project"}], "energy_above_that_mixture_meV_per_atom": 67}, "structure": {"cell": {"a": 14.112, "b": 4.059, "c": 6.317, "beta": 107.39}, "sites": [["V", "2a", 0, 0, 0], ["Pd", "4i", 0.0933, 0, 0.4458], ["Pd", "4i", 0.1748, 0, 0.9124], ["Pd", "4i", 0.3631, 0, 0.8207], ["Pd", "4i", 0.4613, 0, 0.2706], ["In", "4i", 0.2809, 0, 0.3449]], "relaxed_in": "r²SCAN", "before_relaxation": {"source": "a calculated one from the Alexandria database", "space_group": "C2/m", "cell": {"a": 14.213, "b": 4.084, "c": 6.384, "beta": 107.62}, "sites": [["V", "2a", 0, 0, 0], ["Pd", "4i", 0.0927, 0, 0.4409], ["Pd", "4i", 0.174, 0, 0.9127], ["Pd", "4i", 0.3649, 0, 0.825], ["Pd", "4i", 0.4615, 0, 0.27], ["In", "4i", 0.2813, 0, 0.3461]]}}, "run_times": {"relaxation_and_ground_state": ["The learned potential PET-OMat, first guess at the structure, which DFT may not use (11 atoms): 7 s on 4 vCPUs (Intel Xeon).", "r²SCAN single point, 2 runs (11 atoms): 26 s (72 k-points, spin-polarised) and 32 s (300 k-points, light settings) on 4 vCPUs (Intel Xeon).", "r²SCAN single point, 13 runs (spin-polarised): from 14 s (11 atoms, 300 k-points, light settings) to 86 s (22 atoms, 294 k-points) on 16 vCPUs (AMD EPYC), summing to 8.2 min.", "r²SCAN relaxation, 2 runs (spin-polarised): 25 s (11 atoms, 243 k-points, 5 steps) and 45 s (22 atoms, 5×5×5 k-mesh, 4 steps) on 16 vCPUs (AMD EPYC).", "r²SCAN single point with band energies, 2 runs (22 atoms, 294 k-points, bands at 162 k-points, spin-polarised): 2.2 to 2.8 min each on 16 vCPUs (AMD EPYC).", "Together these used 3.9 vCPU-hours."]}}